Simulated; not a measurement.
{"formula": "CeAl2Ge2", "space_group": "P-3m1", "property": "a calculation that gave no result", "of": {"calculation": "harmonic phonons", "settings": {"functional": "r2SCAN", "wide": true}}, "method": {"name": "harmonic phonons, for the crystal as relaxed in r²SCAN", "program": "dft"}, "notes": ["The remaining notes are on the crystal's structure and ground state.", "r²SCAN leaves the 4f electron of trivalent Ce at the Fermi level, which can make an insulator a metal. A partly filled 4f shell has several states in r²SCAN, and a calculation can end in one that is up to 0.1 eV per atom above the lowest.", "r²SCAN can give a metal moments that are too large, or that the real one lacks, and can choose the wrong order."], "caution": "The crystal's structure or ground state is in some doubt; see the notes after the results.", "structure": {"cell": {"a": 4.268, "c": 6.977}, "sites": [["Ce", "1a", 0, 0, 0], ["Al", "2d", "1/3", "2/3", 0.3632], ["Ge", "2d", "1/3", "2/3", 0.7312]], "relaxed_in": "r²SCAN", "starting_structure": "a calculated one from the Materials Project"}, "ground_state": {"method": "r²SCAN", "program": "dft", "energy_above_hull_meV_per_atom": 0, "magnetic_order": "antiferromagnetic", "kind_of_order_is_decided_in_this_method": false}, "notes_on_the_results": {"notes": ["It was stopped before it finished.", "The remaining notes are on the crystal's structure and ground state.", "The magnetic order is undecided, since the states that were compared may fill their orbitals differently.", "In its magnetic order, a distortion strains the crystal by up to 0.4%, which is averaged out in the structure that is given."]}, "run_times": {"this_calculation": ["r²SCAN single point, 31 runs (spin-polarised): from 6.1 min (10 atoms, 432 k-points) to 2.8 h (20 atoms, 216 k-points) on 16 vCPUs, summing to 28 h.", "r²SCAN single point, 14 runs (20 atoms, 216 k-points, spin-polarised): 49 to 94 min each on 32 vCPUs (Intel Xeon), summing to 16 h.", "r²SCAN single point, with its SCF unconverged, 119 runs (spin-polarised): from 8.1 min (10 atoms, 432 k-points) to 2.6 h (20 atoms, 6×6×6 k-mesh) on 16 vCPUs, summing to 131 h.", "Together these used 3062 vCPU-hours."]}}